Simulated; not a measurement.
{"formula": "SrPtNpO6", "space_group": "P-31c", "property": "Bader charges", "method": {"name": "r²SCAN, with Bader's analysis of the density", "program": "our DFT code", "known_error": "In our tests on over 100 crystals, our DFT code's and VASP's mean charges of an element differed by 0.01 e in the median, and by about 0.3 e at most, in perchlorates, where our DFT code's match a calculation with all the electrons."}, "notes": ["A Bader charge is not an oxidation state: in a salt it's usually smaller, and in an alloy it also counts how the atoms share the space.", "Our own script averages the atoms' charges, and gives any maximum of the density on a bond between two like atoms of a non-metal or metalloid to those atoms.", "The values leave out spin–orbit coupling.", "The remaining notes are on the crystal's structure and ground state.", "A partly filled 5f shell has several states in r²SCAN, and a calculation can end in one that is up to 0.1 eV per atom above the lowest, with another gap and another ranking of the magnetic orders.", "The ground state's moments on neptunium are the spins alone, without the orbital moments that spin–orbit coupling brings. The real moments on neptunium, and their order, may be quite different, or they may vanish.", "r²SCAN puts the filled 5f levels of neptunium too high and the empty ones too low, so the real gap may be much wider than r²SCAN's, as it was by 1.5 to 2 eV in our tests of three dioxides.", "With spin–orbit coupling a gap in r²SCAN is usually too narrow, so it needn't be nearer the real one than the gap without.", "r²SCAN can choose the wrong magnetic order, or give one to a crystal that really has none."], "caution": "The crystal's structure or ground state is in some doubt; see the notes after the results.", "values": {"mean_charges_e": {"Sr": 1.7, "Pt": 1.61, "Np": 2.77, "O": -1.01}, "mean_basin_volumes_Å3": {"Sr": 17.8, "Pt": 12.6, "Np": 14.2, "O": 15.1}}, "structure": {"cell": {"a": 5.31, "c": 11.087}, "sites": [["Sr", "2b", 0, 0, 0], ["Pt", "2c", "1/3", "2/3", 0.25], ["Np", "2d", "2/3", "1/3", 0.25], ["O", "12i", 0.0086, 0.3626, 0.1478]], "relaxed_in": "r²SCAN", "starting_structure": "a calculated one from the Alexandria database"}, "ground_state": {"method": "r²SCAN", "program": "our DFT code", "energy_above_hull_meV_per_atom": 53, "magnetic_order": "ferromagnetic", "kind_of_order_is_decided_in_this_method": false}, "notes_on_the_results": {"notes": ["The remaining notes are on the crystal's structure and ground state.", "The magnetic order is undecided, since the lowest states are too close to rank with confidence."]}, "run_times": {"this_property": ["Our DFT code, r²SCAN single point with Bader charges (18 atoms, 196 k-points, spin-polarised): 41 s on 16 vCPUs (Intel Xeon)."]}}